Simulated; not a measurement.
{"formula": "LaNiIn", "space_group": "C2/m", "property": "Bader charges", "method": {"name": "r²SCAN, with Bader's analysis of the density", "program": "our DFT code", "known_error": "In our tests on over 100 crystals, our DFT code's and VASP's mean charges of an element differed by 0.01 e in the median, and by about 0.3 e at most, in perchlorates, where our DFT code's match a calculation with all the electrons."}, "notes": ["A Bader charge is not an oxidation state: in a salt it's usually smaller, and in an alloy it also counts how the atoms share the space.", "Our own script averages the atoms' charges, and gives any maximum of the density on a bond between two like atoms of a non-metal or metalloid to those atoms.", "Electrons between the atoms, as in an electride, count as an atom's unless the density has a maximum there."], "structure": {"cell": {"a": 11.88, "b": 4.552, "c": 5.168, "beta": 101.25}, "sites": [["La", "4i", 0.1299, 0, 0.3126], ["Ni", "4i", 0.206, 0, 0.8649], ["In", "4i", 0.4111, 0, 0.1966]], "relaxed_in": "r²SCAN", "starting_structure": "a calculated one from the Open Quantum Materials Database"}, "values": {"mean_charges_e": {"La": 1.28, "Ni": -0.81, "In": -0.47}, "mean_basin_volumes_Å3": {"La": 23.8, "Ni": 18.2, "In": 26.6}}, "ground_state": {"method": "r²SCAN", "program": "our DFT code", "energy_above_hull_meV_per_atom": 0, "magnetic_order": "none"}, "run_times": {"this_property": ["Our DFT code, r²SCAN single point with Bader charges (6 atoms, 720 k-points): 43 s on 4 vCPUs (AMD EPYC)."]}}